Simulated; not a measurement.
{"formula": "BaCa(BO3)F", "space_group": "Cm", "property": "Pockels effect", "method": {"name": "r²SCAN perturbation theory for χ⁽²⁾, the Raman tensors, the Born charges and the vibrations at Γ, in a clamped cell at 0 K and at low optical frequency", "program": "The DFT code, with our own scripts for combining those by Veithen, Gonze and Ghosez's formula", "known_error": "In our tests on ten bulk crystals with gaps over 1.5 eV in r²SCAN, a main entry was typically 16% from the measured one and 0.6 to 1.3 times it, but three or four times off against films of AlN and GaN, and other entries were rougher."}, "notes": ["r is in Voigt's notation, with x, y and z along a, b and c. Symmetry gives the entries that aren't listed, and all change sign in the inverted crystal.", "Each largest value is over all polarisations of the light and directions of the field. The field's sense, which isn't given, is the one that makes r positive, and its parts' signs follow that.", "A field E changes the refractive index n by −n³rE/2.", "The electrons' and the ions' parts are given for the six largest entries only.", "The remaining notes are on the crystal's structure and ground state.", "The gap in r²SCAN is typically 20 to 30% too narrow, by our tests."], "values": {"largest_r_pm_per_V": 2.62, "largest_n3r_pm_per_V": 12.7, "largest_n3r_over_the_permittivity_along_the_field_pm_per_V": 1.0, "of_the_largest_r": {"light_polarised": "along b", "field": "at θ = 7° from z and φ = 180° from x", "electrons_part_pm_per_V": 0.45, "ions_part_pm_per_V": 2.17, "clamped_permittivity_along_the_field": 13.4, "vibrations_that_give_most": [{"frequency_cm-1": 74, "part_pm_per_V": 0.52, "kinetic_energy": "65% on Ba, 17% on F and 14% on O"}, {"frequency_cm-1": 113, "part_pm_per_V": 0.45, "kinetic_energy": "49% on F and 33% on Ba"}, {"frequency_cm-1": 105, "part_pm_per_V": 0.32, "kinetic_energy": "53% on Ba, 21% on O and 12% on Ca"}]}, "of_the_largest_n3r_over_the_permittivity": {"light_polarised": "along b", "field": "at θ = 13° from z and φ = 0° from x", "refractive_index": 1.694, "r_pm_per_V": 2.46, "electrons_part_pm_per_V": 0.46, "ions_part_pm_per_V": 2.0, "clamped_permittivity_along_the_field": 11.9, "vibrations_that_give_most": [{"frequency_cm-1": 113, "part_pm_per_V": 0.45, "kinetic_energy": "49% on F and 33% on Ba"}, {"frequency_cm-1": 74, "part_pm_per_V": 0.42, "kinetic_energy": "65% on Ba, 17% on F and 14% on O"}]}, "r_pm_per_V": {"r23": 2.6, "r13": -1.4, "r51": -1.22, "r33": 0.66, "r31": 0.57, "r62": 0.56, "r42": 0.38, "r21": -0.3, "r53": 0.15, "r11": -0.11}, "electrons_parts_pm_per_V": {"r23": 0.46, "r13": -0.47, "r51": -0.49, "r33": -0.02, "r31": 0.07, "r62": 0.07}, "ions_parts_pm_per_V": {"r23": 2.14, "r13": -0.93, "r51": -0.73, "r33": 0.68, "r31": 0.5, "r62": 0.49}, "refractive_indices_for_light_polarised": {"at θ = 8° from z and φ = 0° from x": 1.645, "at θ = 82° from z and φ = 180° from x": 1.686, "along b": 1.694}}, "structure": {"cell": {"a": 8.764, "b": 15.894, "c": 4.416, "beta": 90.69}, "sites": [["Ba", "2a", 0, 0, 0], ["Ba", "4b", 0.0787, 0.3494, 0.9376], ["Ca", "2a", 0.3355, 0, 0.4914], ["Ca", "4b", 0.4087, 0.3056, 0.4378], ["B", "2a", 0.7095, 0, 0.4639], ["B", "4b", 0.2193, 0.1629, 0.4528], ["O", "2a", 0.5913, 0, 0.6677], ["O", "4b", 0.1203, 0.0951, 0.4674], ["O", "4b", 0.1611, 0.244, 0.4467], ["O", "4b", 0.2697, 0.4252, 0.3629], ["O", "4b", 0.3756, 0.1508, 0.4449], ["F", "2a", 0.3105, 0, 0.9903], ["F", "4b", 0.4001, 0.3069, 0.9363]], "relaxed_in": "r²SCAN", "starting_structure": "a calculated one from the Materials Project"}, "ground_state": {"method": "r²SCAN", "program": "dft", "energy_above_hull_meV_per_atom": 7, "magnetic_order": "none"}, "notes_on_the_results": {"notes": ["The electrons' response keeps r²SCAN's own gap, which is about 4.5 eV on its k-mesh, though a mesh can miss the band edges. The cell is clamped, as above its acoustic resonances, so the part that a piezoelectric strain adds is left out.", "The product n³r is largest for about the same light and field as r.", "The remaining notes are on the crystal's structure and ground state.", "The crystal's relaxation began in space group P1 with 21 atoms in the primitive cell, and ended within 0.03 Å of the higher symmetry of space group Cm."]}, "run_times": {"this_property": ["r²SCAN DFPT Raman tensors and χ⁽²⁾ with their ground state (21 atoms, 16 k-points, 45-point k-mesh for the density and further k-points of its own for the field's response): 2.4 min on 16 vCPUs (Intel Xeon).", "r²SCAN DFPT Γ-point phonons, permittivity and Born charges with their ground state (21 atoms, 36 k-points, further k-points of its own for the field's response): 2.4 min on 16 vCPUs (Intel Xeon).", "Together these used 77 vCPU-minutes."]}}